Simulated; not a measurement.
{"formula": "WO3", "space_group": "P2_12_12_1", "property": "large polarons", "method": {"name": "r²SCAN, by Fröhlich's model and Feynman's solution of it, from the band masses, the Born charges and the vibrations at Γ", "program": "dft", "known_error": "In our tests on six simple semiconductors and halides, the electrons' coupling lay within 20% of the value that follows from measurements in five (listed by Devreese, arXiv:cond-mat/0004497) and was half of it in CuCl (whose measured phonon we took from memory), and holes, edges of d or f bands and compounds of Pb, Bi or Po weren't tested."}, "notes": ["Spin–orbit coupling is left out. Where an edge is made of the levels of W, other than s levels, it can change that carrier's mass severalfold, and the other values change with the mass.", "Masses are in electron masses, at the polar phonons' energy from each band edge, and α is the Fröhlich coupling. The model leaves out short-range forces, which can trap a carrier whatever its α.", "Here k is in the reciprocal vectors of the cell that is given.", "The remaining notes are on the crystal's structure and ground state.", "The gap in r²SCAN is typically 20 to 30% too narrow, by our tests."], "structure": {"cell": {"a": 5.196, "b": 5.287, "c": 7.736}, "sites": [["W", "4a", 0.2348, 0.0028, 0.0361], ["O", "4a", 0.0364, 0.2873, 0.0329], ["O", "4a", 0.0306, 0.2789, 0.467], ["O", "4a", 0.1845, 0.0078, 0.7559]], "relaxed_in": "r²SCAN", "starting_structure": "a calculated one from the Alexandria database"}, "values": {"electron_frohlich_coupling": 1.94, "electron_polaron_binding_meV": 165, "electron_polaron_mass_m_e": 1.2, "hole_frohlich_coupling": null, "hole_polaron_binding_meV": null, "hole_polaron_mass_m_e": null, "mean_longitudinal_polar_phonon_meV": 84}, "ground_state": {"method": "r²SCAN", "program": "dft", "energy_above_hull_meV_per_atom": 0, "magnetic_order": "none"}, "notes_on_the_results": {"notes": ["ε∞ is 5.35 and ε₀ is 34.8, and 1/ε∞ − 1/ε₀, as a mean over directions, is 0.154. The longitudinal polar modes that screen most lie between 40 and 122 meV. One mean stands for them only roughly.", "Electrons, at Γ: the conductivity mass is 0.72, and α uses ⟨√m⟩² = 0.93. Summed over the polar modes, α is 1.94, and with a mean phonon of 83 meV the length √(ħ/2mω) is 7.0 Å. The polaron is bound by 165 meV, and its mass is 1.2. With the band's anisotropy, the coupling is taken to add to the polaron's mass as α = 2.66 would in a round band. By direction and band, the masses run from about 0.40 to 8.2 or more, so one mass stands for them only roughly.", "Holes, at a point near k = (0, 0, 0.25): their bands are flat in some direction, so they have no mass, and the model doesn't apply."]}, "run_times": {"this_property": ["r²SCAN DFPT Γ-point phonons, permittivity and Born charges with their ground state (16 atoms, 72 k-points, further k-points of its own for the field's response): 52 s on 16 vCPUs (AMD EPYC).", "r²SCAN single point with band energies, 3 runs (16 atoms, 54 k-points): from 13 s (bands at 4 k-points) to 27 s (bands at 56 k-points) on 4 vCPUs (AMD EPYC), summing to 53 s.", "r²SCAN single point with band energies (16 atoms, 54 k-points, bands at 105 k-points): 15 s on 16 vCPUs (AMD EPYC).", "Together these used 21 vCPU-minutes."]}}